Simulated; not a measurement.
{"formula": "Tl2HgF4", "space_group": "Cmmm", "property": "effective masses", "method": {"name": "r²SCAN without spin–orbit coupling or phonons, as the bare bands' conductivity masses, averaged over each edge's carriers at 300 K", "program": "The DFT code and BoltzTraP2 26.3.1", "known_error": "In our tests against HSE06 with spin–orbit coupling, r²SCAN's mean masses were 8% off for the electrons of 12 semiconductors and 13% off for the holes of nine, which were mostly too light."}, "notes": ["A carrier's mass is the harmonic mean over directions.", "The distance to the next band is the least at one k-point, among the states within 0.1 eV of the edge.", "Spin–orbit coupling on its heavy atoms can change the masses markedly.", "Coordinates of k are in the reciprocal axes of the conventional cell.", "The remaining notes are on the crystal's structure and ground state.", "Without spin–orbit coupling, the gap in r²SCAN of a halide of Tl or Pb is typically about 10% too narrow."], "values": {"electron_mass_mₑ": 0.62, "electron_masses_by_direction_mₑ": {"along b": 0.53, "along a": 0.63, "along c": 0.73}, "electron_density_of_states_mass_mₑ": 0.6, "effective_density_of_conduction_states_at_300_K_per_cm3": 1.2e+19, "conduction_bottom_at": "zone-boundary point k = (0, 1, 0)", "distance_to_the_next_conduction_band_eV": 1.43, "hole_mass_mₑ": 0.72, "hole_masses_by_direction_mₑ": {"along c": 0.43, "along b": 0.82, "along a": 1.6}, "hole_density_of_states_mass_mₑ": 0.8, "effective_density_of_valence_states_at_300_K_per_cm3": 1.8e+19, "valence_top_at": "zone-boundary point k = (0, 1, 0.5)", "distance_to_the_next_valence_band_eV": 0.97}, "structure": {"cell": {"a": 8.158, "b": 10.66, "c": 3.718}, "sites": [["Tl", "4e", 0.25, 0.25, 0], ["Hg", "2c", 0.5, 0, 0.5], ["F", "4g", 0.32, 0, 0], ["F", "4j", 0, 0.2886, 0.5]], "relaxed_in": "r²SCAN", "starting_structure": "a calculated one, made by putting other elements into a structure from the Materials Project or the Crystallography Open Database and relaxing it with the learned potential PET-OMat"}, "ground_state": {"method": "r²SCAN", "program": "dft", "energy_above_hull_meV_per_atom": 76, "magnetic_order": "none"}, "run_times": {"this_property": ["r²SCAN single point with band energies, 2 runs (7 atoms, 54 k-points): 12 s (bands at 63 k-points) and 18 s (bands at 204 k-points) on 4 vCPUs (Intel Xeon).", "r²SCAN single point with band energies, 3 runs (7 atoms, 54 k-points): from 5 s (bands at 320 k-points) to 12 s (bands at 274 k-points) on 16 vCPUs, summing to 24 s.", "BoltzTraP2, band interpolation and Boltzmann transport (7 atoms, 2 bands, 501 irreducible k-points): 6 s on 4 vCPUs (AMD EPYC).", "Together these used 8.8 vCPU-minutes."]}}